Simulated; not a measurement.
{"formula": "Ba3Sc2O6", "space_group": "I4/mmm", "property": "Raman spectrum", "method": {"name": "harmonic modes at Γ, from force constants, Born charges and Raman tensors by perturbation theory in r²SCAN, with Placzek's formula for a powder's areas at 532 nm and 300 K, off resonance", "program": "The DFT code, with our own scripts for the modes, their symmetries and their areas", "known_error": "In our tests on 40 insulators, half of 110 measured Raman lines were met within 1.4%, and nine in ten within 7%; the line of largest area was the one that is measured strongest in 8 of 10 crystals (whose spectra we took from memory), and no efficiency was set against a measured one."}, "notes": ["Strongest means of largest area. Widths aren't calculated, and a narrow line may stand taller.", "Only a few kinds of bond are examined in naming a mode's motion, so it may also stretch others.", "The remaining notes are on the crystal's structure and ground state.", "The gap in r²SCAN is typically 20 to 30% too narrow, by our tests."], "caution": "Some of these results are doubtful; see the notes after them.", "structure": {"cell": {"a": 4.149, "c": 21.417}, "sites": [["Ba", "2a", 0, 0, 0], ["Ba", "4e", 0, 0, 0.1817], ["Sc", "4e", 0, 0, 0.3971], ["O", "4e", 0, 0, 0.3058], ["O", "8g", 0, 0.5, 0.0856]], "relaxed_in": "r²SCAN", "starting_structure": "a calculated one, made by putting other elements into a structure from the Materials Project or the Crystallography Open Database and relaxing it with the learned potential PET-OMat"}, "values": {"lines_allowed_by_symmetry": 10, "strongest_line_cm-1": 636, "strongest_line_percent_of_area": 24, "strongest_line_efficiency_1e-9_per_cm_per_sr": 95, "total_efficiency_1e-9_per_cm_per_sr": 390, "lines": [{"frequency_cm-1": 68, "symmetry": "Eg", "area_percent_of_strongest": 45, "kinetic_energy_and_motion": "Ba 82%"}, {"frequency_cm-1": 131, "symmetry": "A1g", "area_percent_of_strongest": 43, "kinetic_energy_and_motion": "Ba 94%"}, {"frequency_cm-1": 140, "symmetry": "Eg", "area_percent_of_strongest": "<1", "kinetic_energy_and_motion": "O 57%, Sc 28%, Ba 15%"}, {"frequency_cm-1": 196, "symmetry": "A1g", "area_percent_of_strongest": 29, "kinetic_energy_and_motion": "Sc 62%, O 32%"}, {"frequency_cm-1": 229, "symmetry": "Eg", "area_percent_of_strongest": 22, "kinetic_energy_and_motion": "O 85%"}, {"frequency_cm-1": 242, "symmetry": "B1g", "area_percent_of_strongest": 1, "kinetic_energy_and_motion": "O 100%"}, {"frequency_cm-1": 304, "symmetry": "Eg", "area_percent_of_strongest": 78, "kinetic_energy_and_motion": "O 55%, Sc 44%; stretches Sc–O"}, {"frequency_cm-1": 424, "symmetry": "A1g", "area_percent_of_strongest": 33, "kinetic_energy_and_motion": "O 92%"}, {"frequency_cm-1": 450, "symmetry": "Eg", "area_percent_of_strongest": 60, "kinetic_energy_and_motion": "O 95%; stretches Sc–O"}, {"frequency_cm-1": 636, "symmetry": "A1g", "area_percent_of_strongest": 100, "kinetic_energy_and_motion": "O 72%, Sc 27%; stretches Sc–O"}], "optical_modes_by_where_symmetry_allows_them": {"Raman": "4A1g + B1g + 5Eg", "infrared": "4A2u + 5Eu", "neither Raman nor infrared": "B2u"}, "mean_electronic_permittivity": 3.99}, "ground_state": {"method": "r²SCAN", "program": "dft", "energy_above_hull_meV_per_atom": 0, "magnetic_order": "none"}, "notes_on_the_results": {"notes": ["The line at 304 cm⁻¹ is 78% as strong as the strongest, so the calculation's error could make them change places.", "In the vibration at 636 cm⁻¹, with the largest move of an atom taken as 0.1 Å, the first-order changes of length include −0.01 to +0.14 Å for Sc–O (1.96 to 2.11 Å long, and changing most at 1.96) and −0.10 to +0.01 Å for Ba–O (2.66 to 2.95 Å long, and changing most at 2.66).", "For the three strongest lines, the sites with at least 15% of the kinetic energy are: O1 (67%) and Sc (27%) in the A1g line at 636 cm⁻¹; O2 (53%) and Sc (44%) in the Eg line at 304 cm⁻¹; O2 (95%) in the Eg line at 450 cm⁻¹. An element's sites are numbered in the structure's order.", "With a least direct gap of only 2.41 eV in r²SCAN, the Raman strengths are rough, and in our test a gap of 1.2 eV gave ZnO the wrong strongest line. They grow fast as a gap narrows, so any error in the gap shows in them, and a laser of 2.33 eV that is near the real gap, or above it, gives other strengths, by resonance.", "A separate calculation of its harmonic spectrum, by frozen waves, found no imaginary mode at its own wavevectors."]}, "run_times": {"this_property": ["r²SCAN DFPT Γ-point phonons, permittivity and Born charges with their ground state (11 atoms, 100 k-points, further k-points of its own for the field's response): 17 s on 16 vCPUs (AMD EPYC).", "r²SCAN DFPT Raman tensors and χ⁽²⁾ with their ground state (11 atoms, 64 k-points, further k-points of its own for the field's response): 34 s on 16 vCPUs (AMD EPYC).", "Together these used 14 vCPU-minutes."]}}